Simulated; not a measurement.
{"compound": "Al2(C7H16NO)2(tBu)4", "formula": "C30H68Al2N2O2", "g_per_mol": 542.8, "ligands_with_charges_guessed_from_their_bond_lengths": {"C7H16NO": "CC(C)(C)NCCC[O-], bound by 1 O to 2 metal atoms in the start", "tBu": "C[C-](C)C, bound by 1 C in the start"}, "crystal": "This packing is hypothetical. The start is the measured structure of Ga2(C7H16NO)2(tBu)4 (at 153 K, Willner et al., 2008, doi:10.1039/b811792f; COD 7004764), with its Ga replaced by Al. A real crystal of the compound, if there is one, may pack or join in another way, which would probably make it less volatile. Some of its sites were disordered, and only one of each was kept. As it's used here, it's in C2/c and is made of molecules, with 4 C30H68Al2N2O2 in a primitive cell.", "method": "Plane-wave PAW DFT in VASP 6.6.1, at 520 eV, without spin–orbit coupling. rev-vdW-DF2 relaxed the crystal, with its cell and in its starting symmetry unless a mode at Γ proved clearly unstable, and the free molecule. r²SCAN-D4, r²SCAN+rVV10 and, in all but the dearest crystals, PBE0-D4 are single points on those structures. The compound is taken to stay this crystal and to evaporate whole: melting, other crystal forms, the loss of a ligand and decomposition weren't calculated, so a value doesn't show that it can be sublimed. Each molecule is in a cube that keeps it over 9 Å from its images, with a dipole correction. The crystal's k-mesh is 2×2×1 for its energies, in a primitive cell of 11.1×13.3×26.4 Å, and repeats over at least 10.5 Å for its relaxation. PBE0's exact exchange is cut off at 7 Å in both phases. No other size of molecule was tried in the vapour. Its vibrations weren't calculated, so it has no vapour pressure, and the crystal's stability is untested.", "known_errors": ["In a check against measurements, rev-vdW-DF2 met our marks for enthalpies and temperatures, but missed our mark for changes between like compounds. They're mostly halides, carbonyls, cyclopentadienyls and β-diketonates, with no amide or alkoxide. Some vibrations, single points and gases' shapes were redone after its first scores.", "On 69 measured crystals the enthalpy's mean error was 13% in rev-vdW-DF2, 13% in r²SCAN-D4, 19% in r²SCAN+rVV10 and 11% in PBE0-D4, with biases of +8%, +3%, +17% and +3%. Part of that is the measurements', as two of one compound differ by 13% on average, in the 39 that have several. In rev-vdW-DF2 the change between 92 like pairs was off by 14 kJ/mol (81% of its mean size), with the right sign in 40 of the 53 changes of 10 kJ/mol or more.", "On 29, the kelvins at which a measured pressure is reached were off by 8%, 12%, 8% and 12%, in that order of methods, and the pressures by a mean 1.0, 1.6, 1.0 and 1.7 powers of ten. For the 16 metal-organics, hypothetical packings included, log10 of the calculated pressure over the measured one averaged +1.2, +1.9, +0.1 and +2.4, and 9 M(acac)3's entropies of sublimation were 12 to 20% too high, which r²SCAN+rVV10's high enthalpies offset.", "Hypothetical packings were off by 24% in 25 enthalpies and 15% in 6 temperatures, in rev-vdW-DF2. The worst temperature, ZrBr4's, was off by -44%.", "A second DFT program, our DFT code, repeated 44 early crystals' static energies on the same structures. It differed by a mean 1.5% in r²SCAN+rVV10, but was always lower in rev-vdW-DF2: by 4 to 7% for compounds with carbon, and by up to 18% for halides.", "In small crystals, 680 eV (six tested) or finer grids (five) moved the static energies by 0.6% at most. Another 3 Å on the least vacuum and the mesh's least repeat (eleven) moved them by up to 0.3%, or 2% in SbI3. A larger cell for the vibrations moved six crystals' entropies by up to 1.6%, and their lowest optical modes by up to 7%, but in 39 whose first cell had forces of over 0.04 eV/Å it moved the entropy by up to 6%, and in 17 of those a low mode by 10 to 58%. ", "For a random 30 early molecules of over 35 atoms, a longer search of the gas's shapes, from another seed, gained at most 0.6 kJ/mol (0.3% of the static energy). "], "spin": {"net_unpaired_electrons": "0", "about": "No other spin of the crystal's own molecule was calculated. The monomer's spin was chosen separately."}, "sublimation": [{"change": "Al2(C7H16NO)2(tBu)4, crystal → Al2(C7H16NO)2(tBu)4, gas", "static_energy_kJ_per_mol": {"rev-vdW-DF2": 188.2, "r²SCAN-D4": 163.3, "r²SCAN+rVV10": 194.5, "PBE0-D4": 146.9, "range": "47.6 kJ/mol, 27% of their mean size"}, "enthalpy_at_298_K_kJ_per_mol_guessed_as_2RT_less": {"rev-vdW-DF2": 183.3, "r²SCAN-D4": 158.3, "r²SCAN+rVV10": 189.5, "PBE0-D4": 142.0, "range": "47.5 kJ/mol, 28% of their mean size"}}, {"change": "1/2 Al2(C7H16NO)2(tBu)4, crystal → AlC15H34NO (the monomer), gas", "static_energy_kJ_per_mol": {"rev-vdW-DF2": 129.6, "r²SCAN-D4": 117.1, "r²SCAN+rVV10": 132.3, "PBE0-D4": 110.1, "range": "22.2 kJ/mol, 18% of their mean size"}, "enthalpy_at_298_K_kJ_per_mol_guessed_as_2RT_less": {"rev-vdW-DF2": 124.7, "r²SCAN-D4": 112.1, "r²SCAN+rVV10": 127.3, "PBE0-D4": 105.1, "range": "22.2 kJ/mol, 19% of their mean size"}}], "parts_of_the_first_static_energy_kJ_per_mol": {"parting_the_rigid_molecules_in_rev-vdW-DF2": 205.1, "their_relaxing_in_the_gas_in_rev-vdW-DF2": -16.9, "the_D4_term_of_r²SCAN-D4": 115.6, "the_D4_term_of_PBE0-D4": 176.6}, "in_rev-vdW-DF2": {"mean_bonds_Å": {"relaxed_crystal": {"Al–O": 1.875, "Al–C": 2.019}, "gas": {"Al–O": 1.874, "Al–C": 2.02}}, "crystal": {"density_g_per_cm3": 1.055, "short_contacts_between_molecules_Å": {"H···H": 2.22, "C···H": 2.81, "C···C": 3.56}, "space_group": "C2/c", "hall_symbol": "-C 2yc", "cell_Å_and_degrees": [24.192, 11.054, 26.884, 90.0, 108.008, 90.0], "fractional_sites": "Al 0.8864 0.3563 0.6037; Al 0.8946 0.6156 0.5948; O 0.8390 0.4939 0.5907; O 0.9423 0.4785 0.6118; N 0.6666 0.4664 0.6496; N 0.6311 0.9990 0.6725; C 0.6039 0.6485 0.6506; C 0.5629 0.4627 0.5984; C 0.0959 0.9544 0.6959; C 0.7109 0.0215 0.6350; C 0.7193 0.1196 0.7214; C 0.7215 0.8934 0.7138; C 0.9116 0.3559 0.7187; C 0.9529 0.1876 0.6799; C 0.8480 0.1885 0.6730; C 0.9338 0.2368 0.5294; C 0.3311 0.8056 0.4902; C 0.8526 0.1246 0.5469; C 0.9144 0.8101 0.5259; C 0.4248 0.1022 0.4963; C 0.3262 0.1844 0.4894; C 0.8982 0.6717 0.7036; C 0.9435 0.8293 0.6636; C 0.8361 0.8038 0.6336; C 0.6910 0.5163 0.6107; C 0.5968 0.0957 0.6402; C 0.7766 0.5088 0.5759; C 0.0040 0.4704 0.6188; C 0.7519 0.4660 0.6186; C 0.0336 0.5893 0.6398; C 0.6080 0.5098 0.6481; C 0.6952 0.0103 0.6857; C 0.8992 0.2693 0.6720; C 0.8748 0.2517 0.5396; C 0.8904 0.6808 0.5235; C 0.8944 0.7348 0.6518; H 0.6948 0.4832 0.6862; H 0.6209 0.9935 0.7067; H 0.6352 0.6842 0.6867; H 0.6123 0.6932 0.6171; H 0.0600 0.1757 0.6504; H 0.5683 0.5032 0.5627; H 0.0187 0.9852 0.5989; H 0.5665 0.3636 0.5957; H 0.6291 0.4829 0.7324; H 0.0532 0.9830 0.6983; H 0.0966 0.8549 0.6939; H 0.6891 0.9500 0.6073; H 0.7581 0.0117 0.6431; H 0.6983 0.1101 0.6162; H 0.7014 0.2058 0.7026; H 0.7670 0.1250 0.7311; H 0.7087 0.1122 0.7584; H 0.7078 0.8779 0.7489; H 0.7694 0.8970 0.7263; H 0.7074 0.8150 0.6877; H 0.9210 0.3043 0.7559; H 0.8737 0.4140 0.7160; H 0.9491 0.4155 0.7218; H 0.9930 0.2408 0.6858; H 0.9486 0.1252 0.6469; H 0.9598 0.1308 0.7153; H 0.8585 0.1405 0.7111; H 0.8078 0.2404 0.6687; H 0.8381 0.1186 0.6423; H 0.9676 0.1978 0.5633; H 0.9507 0.3233 0.5197; H 0.4294 0.6748 0.4959; H 0.3422 0.8981 0.4815; H 0.2867 0.8086 0.4933; H 0.3292 0.7492 0.4555; H 0.8097 0.1266 0.5533; H 0.8826 0.0750 0.5799; H 0.8480 0.0694 0.5113; H 0.9608 0.8157 0.5488; H 0.8906 0.8749 0.5428; H 0.4106 0.3424 0.4859; H 0.4185 0.1356 0.4559; H 0.4116 0.0063 0.4931; H 0.9720 0.6054 0.5170; H 0.3225 0.2198 0.4498; H 0.3053 0.0944 0.4839; H 0.8001 0.7449 0.5061; H 0.8940 0.7389 0.7329; H 0.9401 0.6246 0.7203; H 0.8633 0.6045 0.6990; H 0.9438 0.8818 0.6289; H 0.9868 0.7882 0.6801; H 0.9381 0.8949 0.6931; H 0.7982 0.7442 0.6292; H 0.8293 0.8521 0.5962; H 0.8349 0.8730 0.6632; H 0.6936 0.6170 0.6114; H 0.6623 0.4915 0.5713; H 0.5981 0.0849 0.5996; H 0.6136 0.1880 0.6528; H 0.7566 0.4592 0.5391; H 0.7669 0.6057 0.5677; H 0.0103 0.4488 0.5808; H 0.0223 0.3954 0.6459; H 0.7505 0.3662 0.6196; H 0.7811 0.4965 0.6569; H 0.0098 0.6643 0.6149; H 0.0309 0.6053 0.6796"}, "gas": {"Al2(C7H16NO)2(tBu)4": {"search": "The learned potential OrbMol-v2 relaxed 48 shaken starts, with any groups turned, and no other isomer tried. DFT relaxed the shape that it has in the crystal's start, and the potential's lowest. The second ended lower, by 7.7 kJ/mol.", "ligand_atoms_at_bonding_distance": "Al has 2 C and 2 O (×2)", "dipole_D": 1.51, "structure_Å": "Al 0.280 -0.532 -0.722; Al 0.407 1.145 1.631; O 0.817 1.186 -0.200; O -0.216 -0.533 1.085; N 1.723 2.189 -3.991; N -3.473 -2.858 2.431; C 2.440 3.507 -6.012; C 4.117 2.393 -4.496; C 2.588 1.005 -5.903; C -3.056 -5.258 2.742; C -4.900 -4.150 4.053; C -5.092 -4.414 1.564; C -2.596 -0.037 -1.258; C -1.721 -2.267 -1.907; C -1.202 -0.270 -3.301; C 1.688 -3.048 -0.439; C 3.217 -1.105 -0.747; C 1.946 -1.974 -2.682; C 1.797 1.568 4.235; C 2.311 -0.560 3.089; C 3.238 1.595 2.209; C -2.026 2.727 0.997; C -1.529 2.588 3.424; C -0.058 3.932 1.926; C 1.465 3.375 -3.175; C -2.611 -2.273 3.458; C 1.578 2.123 -0.995; C -0.820 -1.621 1.813; C 0.697 2.964 -1.914; C -1.805 -1.120 2.855; C 2.706 2.300 -5.093; C -4.124 -4.155 2.723; C -1.381 -0.762 -1.854; C 1.864 -1.701 -1.170; C 2.005 0.929 2.851; C -0.892 2.636 2.026; H 0.836 1.840 -4.368; H -4.194 -2.178 2.170; H 1.423 3.457 -6.435; H 2.538 4.459 -5.467; H 3.156 3.527 -6.848; H 4.255 3.316 -3.911; H 4.871 2.397 -5.297; H 4.308 1.532 -3.837; H 1.577 0.903 -6.333; H 3.309 0.998 -6.734; H 2.780 0.131 -5.263; H -2.485 -5.250 1.801; H -3.531 -6.244 2.857; H -2.350 -5.134 3.577; H -4.229 -3.983 4.911; H -5.410 -5.112 4.214; H -5.664 -3.355 4.055; H -5.869 -3.632 1.521; H -5.597 -5.384 1.686; H -4.550 -4.415 0.606; H -3.507 -0.261 -1.853; H -2.469 1.057 -1.258; H -2.802 -0.348 -0.220; H -1.947 -2.685 -0.910; H -0.917 -2.874 -2.352; H -2.628 -2.424 -2.528; H -2.107 -0.505 -3.899; H -1.068 0.824 -3.349; H -0.343 -0.737 -3.810; H 0.743 -3.554 -0.704; H 1.710 -2.932 0.658; H 2.513 -3.741 -0.707; H 3.263 -0.862 0.325; H 3.461 -0.188 -1.309; H 4.032 -1.831 -0.950; H 2.082 -1.044 -3.260; H 1.051 -2.483 -3.074; H 2.814 -2.630 -2.905; H 0.951 1.116 4.781; H 1.616 2.654 4.180; H 2.701 1.422 4.860; H 3.246 -0.674 3.678; H 2.444 -1.130 2.156; H 1.509 -1.052 3.666; H 3.097 2.682 2.077; H 4.129 1.463 2.858; H 3.488 1.167 1.225; H -2.643 3.630 1.183; H -2.700 1.856 1.046; H -1.650 2.796 -0.037; H -0.784 2.568 4.233; H -2.187 1.712 3.551; H -2.160 3.487 3.584; H 0.390 4.069 0.926; H 0.759 3.970 2.666; H -0.702 4.817 2.110; H 0.904 4.171 -3.707; H 2.434 3.819 -2.885; H -1.916 -3.052 3.817; H -3.162 -1.907 4.350; H 2.284 1.548 -1.616; H 2.162 2.762 -0.312; H -0.022 -2.215 2.294; H -1.349 -2.271 1.100; H -0.182 2.366 -2.210; H 0.311 3.855 -1.393; H -1.272 -0.578 3.658; H -2.495 -0.398 2.381"}, "AlC15H34NO (the monomer)": {"search": "The learned potential OrbMol-v2 relaxed 56 shaken starts, with its groups turned and its ligands swung about the metal. DFT relaxed the shape that it has in the crystal's start, and the potential's lowest. The second ended lower, by 13.8 kJ/mol. The potential then pulled loose donor atoms onto the metal, and searched again if that helped. DFT relaxed the result, which lowered it by 81.0 kJ/mol.", "net_unpaired_electrons": 0, "ligand_atoms_at_bonding_distance": "Al has 2 C and 1 N and 1 O", "dipole_D": 6.26, "structure_Å": "Al 0.371 -0.436 0.420; O 1.300 0.428 1.633; N -0.237 1.317 -0.597; C -2.689 1.407 -1.099; C -1.032 2.484 -2.661; C -1.146 -0.001 -2.477; C -1.924 -0.585 2.255; C -0.399 -2.536 2.103; C -2.136 -2.205 0.361; C 2.778 -1.948 0.270; C 2.514 -0.346 -1.597; C 1.268 -2.519 -1.617; C 1.173 1.695 2.208; C -0.424 2.440 0.385; C 0.851 2.759 1.161; C -1.287 1.311 -1.704; C -1.143 -1.470 1.270; C 1.756 -1.366 -0.730; H 0.656 1.509 -1.077; H -2.876 2.383 -0.629; H -3.432 1.277 -1.900; H -2.856 0.619 -0.352; H -1.116 3.462 -2.163; H -1.771 2.468 -3.476; H -0.031 2.408 -3.117; H -0.150 -0.091 -2.934; H -1.313 -0.871 -1.827; H -1.891 -0.036 -3.287; H -2.635 -1.197 2.851; H -2.523 0.193 1.750; H -1.254 -0.080 2.971; H 0.348 -2.089 2.782; H 0.122 -3.270 1.465; H -1.119 -3.104 2.729; H -1.628 -2.866 -0.362; H -2.812 -2.846 0.966; H -2.783 -1.520 -0.211; H 3.185 -1.173 0.939; H 3.627 -2.408 -0.279; H 2.339 -2.736 0.903; H 2.910 0.490 -0.992; H 1.895 0.078 -2.409; H 3.387 -0.822 -2.093; H 2.127 -3.009 -2.124; H 0.573 -2.196 -2.409; H 0.758 -3.300 -1.028; H 2.114 1.965 2.729; H 0.369 1.711 2.980; H -1.222 2.144 1.085; H -0.768 3.339 -0.151; H 0.720 3.739 1.652; H 1.700 2.862 0.459"}}}, "run_times": ["r²SCAN single point on a molecule, to choose its spin, in VASP (104 atoms): 98 s on 32 vCPUs (Intel Xeon).", "rev-vdW-DF2 relaxation of a crystal and its cell in VASP (416 atoms): 2,378 s on 32 vCPUs (AMD EPYC).", "single points on a crystal, up to r²SCAN+rVV10, in VASP (416 atoms): 3,628 s on 32 vCPUs (Intel Xeon).", "single points on a crystal, up to PBE0, in VASP (416 atoms): 33,388 s on 32 vCPUs (AMD EPYC).", "rev-vdW-DF2 single point on a molecule in its crystal's shape, in VASP (104 atoms): 226 s on 32 vCPUs (Intel Xeon).", "a search of a molecule's shapes, with the learned potential OrbMol-v2, 4 runs (52 to 104 atoms): 359 to 783 s each on 8 vCPUs (AMD EPYC, Intel Xeon).", "rev-vdW-DF2 relaxation of a molecule in VASP, 2 runs (104 atoms): 1,934 to 2,288 s each on 32 vCPUs (AMD EPYC).", "single points on a molecule, up to r²SCAN+rVV10, in VASP (104 atoms): 945 s on 32 vCPUs (AMD EPYC).", "single points on a molecule, up to PBE0, in VASP (104 atoms): 737 s on 32 vCPUs (Intel Xeon).", "r²SCAN single point on a molecule, to choose its spin, in VASP (52 atoms): 66 s on 16 vCPUs (AMD EPYC).", "rev-vdW-DF2 relaxation of a molecule in VASP, 3 runs (52 atoms): 305 to 1,410 s each on 16 vCPUs (AMD EPYC, Intel Xeon).", "single points on a molecule, up to r²SCAN+rVV10, in VASP (52 atoms): 503 s on 16 vCPUs (AMD EPYC).", "single points on a molecule, up to PBE0, in VASP (52 atoms): 195 s on 16 vCPUs (Intel Xeon)."]}